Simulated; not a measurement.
{"title": "B₂H₆(g) → BH₃* + BH₃(g), at the two atoms of one dimer (bare Si and bare Ga) on otherwise H-covered Si(001)-2×1", "sort": "dissociative adsorption", "process": "epitaxy on Si from the vapour, or its doping, pretreatment or contamination", "equation": "B₂H₆(g) → BH₃* + BH₃(g)", "surface": "H-covered Si(001)-2×1: rows of dimers, eight to a cell. Each dangling bond bears H, except at the reacting site. The site is the two atoms of one dimer (Si and Ga), which are bare. What it costs to uncover a site isn't counted. In the equation, * marks a group on the surface.", "molecules": ["diborane"], "series": [{"series": "dissociative adsorption, as the site's atoms change (reaction: B₂H₆(g) → BH₃* + BH₃(g); crystal: Si; face: (001)-2×1; cover of the other sites: H; site: the two atoms of one dimer)", "what_changes": "the site's atoms", "here": "at the two atoms of one dimer (bare Si and bare Ga)"}, {"series": "dissociative adsorption, as the reaction changes (crystal: Si; face: (001)-2×1; cover of the other sites: H; at the two atoms of one dimer (bare Si and bare Ga))", "what_changes": "the reaction", "here": "B₂H₆(g) → BH₃* + BH₃(g)"}], "method": {"slab": "The slab has 7 atomic layers, and was built at the bulk's r²SCAN+rVV10 lattice constants. Its lowest two layers are held, as is the underside's ending of H. The top's reconstruction and cover were chosen, and weren't tested against others. For this record DFT relaxed all but the 64 held atoms of the slab's 158 (GaSi₁₁₁H₄₆), in a periodic cell of 15.37 by 15.37 Å at 90° (2.36 nm²) that is 27.5 Å high.", "dft": "Plane-wave PAW DFT in our DFT code, with a cutoff of 510 eV (around which the plane waves fade out), the single k-point (0.25, 0.25), Gaussian smearing of 0.02 eV and a dipole correction. Each gas is one molecule in a box, at the same cutoff. Structures were converged on r²SCAN+rVV10's own forces, to 0.03 eV/Å unless a doubt says otherwise, by our optimiser, in which a learned potential only chooses the next point. Each energy is then a single point with a search for lower electronic states, magnetic ones included. The values in HSE06-D3(BJ), rev-vdW-DF2 and RPBE are such single points on r²SCAN+rVV10's structures, and not those methods' own minima or saddles. RPBE has no dispersion term, so can put a state that dispersion binds, as it does a large adsorbed molecule, far too high.", "search": "Paths were searched with the potential PET-MAD (PET-MAD-S 1.6, learned from r²SCAN without spin), with D3(BJ) added. From 2 choices of reacting atoms it relaxed 112 poses with the bonds half made, tried to climb from 22 of them to saddles, and drove the bonds from 10 other starts, and found 15 paths, repeats included. The choices were of these sorts: one BH₃ stays on the Si atom; one BH₃ stays on the Ga atom. 3 of the lowest paths were then tried in DFT. The record gives one that runs downhill from the gas if there is one, and otherwise the lowest, preferring those without side reactions. Each saddle has a negative curvature in DFT, and was followed down on both sides. A lower path, or another reaction altogether, may exist. Any barrier between the gas and the path's start wasn't searched for in DFT.", "clusters": "A value “on a cluster” is the slab's in HSE06-D3(BJ), plus the named method's less HSE06-D3(BJ)'s on H18B2GaSi8, which is cut from each structure around the reacting atoms, with H on its 12 cut bonds. A gas is its own cluster. Those runs are our DFT code's, all-electron and scalar-relativistic, with the functionals in x2c-TZVPPall with added diffuse functions, and with no counterpoise correction. CCSD(T) is on restricted Hartree–Fock orbitals, with a frozen core and frozen natural orbitals, in x2c-TZVPPall, and MP2 adds the step to x2c-QZVPPall with diffuse functions, without extrapolating. Whatever the cluster leaves out, such as most of a molecule's binding by dispersion, stays the hybrid's. As a test of the cut, the change from r²SCAN+rVV10 to HSE06-D3(BJ) in the reaction energy differs by 0.02 eV between cluster and slab, or 5% of that value.", "zero_point_terms": "They are harmonic, from the vibrations of 12 atoms at and around the reacting bonds, with all the others held. Each is for r²SCAN+rVV10's own states, and needn't suit a method whose value is between others.", "warnings": "The optimiser's points go through the program's interface for dynamics, which can warn of a trajectory's energy whenever the search jumps to an unrelated structure. A real change of electronic state at a given structure shows against its single point, and is then listed as a doubt."}, "known_errors": ["This sort of step missed our check against measurements. Against 3 measured activation energies of hydrides' and HCl's sticking on Si(001) and Ge(001), with zero-point terms added and the lowest of our mechanisms for each, r²SCAN+rVV10 was off by 0.33 eV on average (98% of their mean size), and too low in each. On the same structures the error was 0.26 eV (77%) in HSE06-D3(BJ), 0.21 eV (62%) in rev-vdW-DF2, 0.19 eV (57%) in RPBE. An apparent activation energy of sticking is only a rough measure of the saddle's energy from the gas.", "In 94 random steps of this kind, a second search with two to four times the tries found a path more than 0.1 eV lower, or one with no barrier, in 6, where barriers averaged 1.0 eV. Six slower ones hadn't ended, and neither search can find a mechanism that wasn't among its routes.", "On our structures, mostly of non-metals, VASP's single points repeated 133 of r²SCAN+rVV10's barriers to 0.008 eV on average (1% of their mean size), and 159 reaction energies to 0.012 eV (1%). A finer k-mesh moved such values by under 0.01 eV on average (under 1%), and by 0.17 eV at most.", "Energies are electronic ones, extrapolated to no smearing, with no zero-point, thermal or entropy terms and no spin–orbit coupling. They hold for this slab and coverage, and the slab's size wasn't varied for this case."], "reacting_bonds": {"site_and_mechanism": "one BH₃ stays on the Ga atom", "bonds_to_form": ["B159–Ga12"], "bonds_to_break": ["B159–B160", "B159–H161", "B160–H162"]}, "outcome": "One saddle was found on the path. After that the atoms had to be dragged into the product's bonding, and fell out of it when they were let go, so the path's end is no minimum. The path's end lies 0.30 eV above the saddle, so the whole step needs more than its barrier. The path's largest rise is from the adsorbed complex to the products apart.", "values": [{"quantity": "barrier, for a part of the step", "definition": "The energy of the saddle less that of the adsorbed complex. The path itself starts 0.04 eV above the latter, and no barrier between those two was calculated.", "eV": {"r²SCAN+rVV10": 0.34, "CCSD(T) on a cluster": 0.57, "HSE06-D3(BJ)": 0.39, "rev-vdW-DF2": 0.36, "RPBE": 0.34, "ωB97M-V on a cluster": 0.54}, "agreement": "The slab's 3 methods with dispersion span 0.05 eV, or 15% of r²SCAN+rVV10's value.", "zero_point_term_to_add_eV": {"r²SCAN+rVV10": -0.08}}, {"quantity": "saddle's energy from the gas, for a part of the step", "definition": "The energy of the saddle less that of the reactants apart. It's negative where the saddle lies below the gas's level.", "eV": {"r²SCAN+rVV10": -0.03, "CCSD(T) on a cluster": 0.19, "HSE06-D3(BJ)": -0.05, "rev-vdW-DF2": 0.02, "RPBE": 0.46, "ωB97M-V on a cluster": 0.16}, "agreement": "The slab's 3 methods with dispersion lie on both sides of zero, and span 0.07 eV. CCSD(T) on a cluster has the opposite sign to r²SCAN+rVV10. ωB97M-V on a cluster has the opposite sign to r²SCAN+rVV10.", "zero_point_term_to_add_eV": {"r²SCAN+rVV10": -0.05}}, {"quantity": "largest rise", "definition": "Each method's own largest rise from one state to a later one, between the reactants and the products, among the states that it calculated. In r²SCAN+rVV10 it's from the adsorbed complex to the products apart.", "eV": {"r²SCAN+rVV10": 0.75, "CCSD(T) on a cluster": 0.76, "HSE06-D3(BJ)": 0.87, "rev-vdW-DF2": 0.75, "RPBE": 0.62, "ωB97M-V on a cluster": 0.75}, "agreement": "The slab's 3 methods with dispersion span 0.12 eV, or 16% of r²SCAN+rVV10's value.", "zero_point_term_to_add_eV": {"r²SCAN+rVV10": -0.22}}, {"quantity": "adsorption energy", "definition": "The energy of the adsorbed complex less that of the reactants apart. It's negative where the gas binds, before it reacts. Only places near the reacting sites were searched.", "eV": {"r²SCAN+rVV10": -0.37, "CCSD(T) on a cluster": -0.38, "HSE06-D3(BJ)": -0.43, "rev-vdW-DF2": -0.34, "RPBE": 0.12, "ωB97M-V on a cluster": -0.39}, "agreement": "The slab's 3 methods with dispersion agree on the sign, and span 0.09 eV, or 24% of r²SCAN+rVV10's value. RPBE, without dispersion, has the opposite sign to r²SCAN+rVV10.", "zero_point_term_to_add_eV": {"r²SCAN+rVV10": 0.03}}, {"quantity": "reaction energy", "definition": "The energy of the products apart less that of the reactants apart. It's negative where the step releases energy. The surface after was relaxed from this path's end, and may not be in its lowest form.", "eV": {"r²SCAN+rVV10": 0.38, "CCSD(T) on a cluster": 0.38, "HSE06-D3(BJ)": 0.44, "rev-vdW-DF2": 0.41, "RPBE": 0.62, "ωB97M-V on a cluster": 0.36}, "agreement": "The slab's 3 methods with dispersion agree on the sign, and span 0.06 eV, or 16% of r²SCAN+rVV10's value. RPBE, without dispersion, has the same sign as r²SCAN+rVV10.", "zero_point_term_to_add_eV": {"r²SCAN+rVV10": -0.19}}], "notes": ["Where two minima follow each other on the path, the saddle between them wasn't located. They can differ in conformation or in bonding.", "A separate search over sites and conformers found no product of this equation alone that lies more than 0.05 eV below this path's.", "No rate is given, since the barrier or the vibrations that were calculated don't support one.", "HSE06-D3(BJ)'s values, and those on a cluster that build on them, are less sure, since the program warned of the saddle (dispersion reference change)."], "states": {"about": "All of these are r²SCAN+rVV10's, unless a key names another method. An atom's number is its place in the cell, and a bonded neighbour is any atom within about 1.3 times the sum of the covalent radii, which at a saddle can be a mere contact. Energies count from the surface before the step, with any arriving gas far away. An imaginary wavenumber is from DFT's curvature along a direction that the optimiser's model gave, so its size is a lower limit. Stiff vibrations are the harmonic ones above 1300 cm⁻¹, of the atoms around the reacting bonds alone. Bader's charges are left out where their basins were doubtful, and on a slab with covalent bonds between like atoms, where their signs can mislead. Löwdin's are on another scale, and are too positive by the electrons that their orbitals miss, as their mean shows. Atoms' moments are Hirshfeld's. A slab's gap and edges are those of the whole thin slab at its k-points, surface states and underside included, so they aren't the material's own. Those points omit Γ, so they can overstate even the slab's gap, and serve only to compare states. Where a molecule has no bound empty level, its LUMO is a state of its box. The dipole is the whole cell's, and is positive where its positive end is on top.", "in_order": [{"state": "the surface before the step", "is": "a minimum", "bonded_neighbours_Å": {"Ga12": "Si28 2.36, Si24 2.36, Si11 2.41"}, "loewdin_charges_e": {"Ga12": 0.07, "mean of all atoms": 0.04}, "moments_muB": {"cell": 1.0, "Si11": 0.59}, "gap_eV": {"r²SCAN+rVV10": 1.13, "HSE06-D3(BJ)": 1.46}, "band_edges_from_the_vacuum_eV": {"r²SCAN+rVV10": {"highest_filled": -5.16, "lowest_empty": -4.03}, "HSE06-D3(BJ)": {"highest_filled": -5.34, "lowest_empty": -3.89}}, "dipole_e_Å": 0.26}, {"state": "the arriving gas", "is": "a molecule of B₂H₆", "lengths_Å": {"B159–B160": 1.75, "B159–H161": 1.31, "B160–H162": 1.31}, "stiff_vibrations_per_cm": [1711, 1884, 2027, 2189, 2600, 2614, 2691, 2706], "bonded_neighbours_Å": {"B159": "H163 1.19, H164 1.19, H162 1.31, H161 1.31, B160 1.75", "B160": "H166 1.19, H165 1.19, H161 1.31, H162 1.31, B159 1.75", "H161": "B160 1.31, B159 1.31", "H162": "B159 1.31, B160 1.31"}, "loewdin_charges_e": {"B159": -0.15, "B160": -0.15, "H161": 0.21, "H162": 0.21, "mean of all atoms": 0.05}, "homo_lumo_gap_eV": {"r²SCAN+rVV10": 6.54, "HSE06-D3(BJ)": 7.48}}, {"state": "the adsorbed complex", "is": "a minimum off the path, the lowest that was found with the gas whole, which may lie at another site", "energy_eV": -0.37, "lengths_Å": {"B159–B160": 1.74, "B159–H161": 1.3, "B160–H162": 1.33, "H164–Ga12": 2.04, "B159–Ga12": 2.95}, "stiff_vibrations_per_cm": [1672, 1836, 2057, 2175, 2409, 2614, 2683, 2714], "bonded_neighbours_Å": {"Ga12": "Si24 2.37, Si28 2.37, Si11 2.43", "B159": "H163 1.18, H164 1.21, H161 1.30, H162 1.30, B160 1.74", "B160": "H165 1.19, H166 1.19, H161 1.33, H162 1.33, B159 1.74", "H161": "B159 1.30, B160 1.33", "H162": "B159 1.30, B160 1.33", "H164": "B159 1.21"}, "loewdin_charges_e": {"Ga12": 0.03, "B159": -0.13, "B160": -0.14, "H161": 0.21, "H162": 0.23, "H164": 0.05, "mean of all atoms": 0.04}, "moments_muB": {"cell": 1.0, "Si11": 0.6}, "gap_eV": {"r²SCAN+rVV10": 1.18, "HSE06-D3(BJ)": 1.5}, "dipole_e_Å": 0.45}, {"state": "the path's start", "is": "a minimum", "energy_eV": -0.34, "lengths_Å": {"B159–Ga12": 2.84, "B159–B160": 1.74, "B159–H161": 1.31, "B160–H162": 1.33}}, {"state": "the saddle", "is": "a saddle", "energy_eV": -0.03, "lengths_Å": {"B159–Ga12": 2.43, "B159–B160": 1.87, "B159–H161": 1.69, "B160–H162": 1.33}, "angles_deg": {"B160–B159–Ga12": 129, "H161–B159–Ga12": 134}, "imaginary_wavenumber_per_cm": 336, "stiff_vibrations_per_cm": [1306, 1760, 2018, 2141, 2403, 2571, 2629, 2650], "bonded_neighbours_Å": {"Ga12": "H163 1.84, Si28 2.36, Si24 2.36, Si11 2.47, B159 2.43", "B159": "H164 1.19, H163 1.25, H162 1.30, B160 1.87, Ga12 2.43, Si11 2.45", "B160": "H165 1.19, H166 1.19, H161 1.23, H162 1.33, B159 1.87", "H161": "B160 1.23", "H162": "B159 1.30, B160 1.33"}, "loewdin_charges_e": {"Ga12": 0.12, "B159": -0.19, "B160": -0.35, "H161": 0.16, "H162": 0.19, "mean of all atoms": 0.04}, "moments_muB": {"cell": 1.0, "Si11": 0.46}, "gap_eV": {"r²SCAN+rVV10": 0.94, "HSE06-D3(BJ)": 1.25}, "dipole_e_Å": -0.01, "other_bonds_since_the_reactants": "Si11–B159 and Ga12–H163 formed"}, {"state": "intermediate 1", "is": "a minimum", "energy_eV": -0.22, "lengths_Å": {"B159–Ga12": 2.31, "B159–B160": 2.21, "B159–H161": 2.43, "B160–H162": 1.39}, "other_bonds_since_the_reactants": "Si11–B159 and Ga12–H163 formed"}, {"state": "the path's end", "is": "no minimum, but the point to which the atoms were dragged", "energy_eV": 0.27, "lengths_Å": {"B159–Ga12": 2.3, "B159–B160": 3.67, "B159–H161": 3.79, "B160–H162": 2.85}, "other_bonds_since_the_reactants": "Si11–B159 and Ga12–H163 formed"}, {"state": "the surface after the step", "is": "a minimum", "lengths_Å": {"B159–Ga12": 2.29}, "stiff_vibrations_per_cm": [1373, 1910, 2495, 2580], "bonded_neighbours_Å": {"Ga12": "H163 1.76, B159 2.29, Si28 2.36, Si24 2.36, Si11 2.60", "B159": "H164 1.20, H162 1.20, H163 1.29, Si11 2.07, Ga12 2.29", "H162": "B159 1.20"}, "loewdin_charges_e": {"Ga12": 0.22, "B159": -0.55, "H162": 0.08, "mean of all atoms": 0.04}, "moments_muB": {"cell": 1.0, "Si11": 0.43, "Ga12": 0.12}, "gap_eV": {"r²SCAN+rVV10": 0.9, "HSE06-D3(BJ)": 1.22}, "band_edges_from_the_vacuum_eV": {"r²SCAN+rVV10": {"highest_filled": -5.23, "lowest_empty": -4.33}, "HSE06-D3(BJ)": {"highest_filled": -5.4, "lowest_empty": -4.18}}, "dipole_e_Å": 0.1, "other_bonds_since_the_reactants": "Si11–B159 and Ga12–H163 formed"}, {"state": "the leaving gas", "is": "a molecule of BH₃", "stiff_vibrations_per_cm": [2561, 2690, 2692], "bonded_neighbours_Å": {"B160": "H161 1.19, H166 1.19, H165 1.19", "H161": "B160 1.19"}, "loewdin_charges_e": {"B160": 0.02, "H161": 0.06, "mean of all atoms": 0.05}, "homo_lumo_gap_eV": {"r²SCAN+rVV10": 6.27, "HSE06-D3(BJ)": 7.17}}]}, "structures": {"about": "Positions in Å of the reacting groups and the atoms that hold them, with the vacuum along +z. The slab is periodic in its plane, so two bonded atoms may be printed a cell apart. The minima and saddles are r²SCAN+rVV10's.", "the path's start": "Si11 8.30 7.69 14.99; Ga12 10.72 7.69 14.80; Si24 11.47 5.68 13.79; Si28 11.47 9.69 13.79; B159 10.79 7.52 17.63; B160 10.70 8.83 18.79; H161 11.54 7.81 18.68; H162 9.93 8.50 17.76; H163 11.51 7.72 16.67; H164 10.27 6.47 17.79; H165 11.27 9.84 18.54; H166 10.06 8.67 19.77", "the saddle": "Si11 8.32 7.68 14.90; Ga12 10.79 7.69 14.81; Si24 11.45 5.67 13.78; Si28 11.46 9.71 13.80; B159 9.65 7.62 16.96; B160 9.50 8.95 18.27; H161 10.14 7.95 18.55; H162 9.04 8.76 17.03; H163 10.86 7.61 16.64; H164 9.16 6.57 17.21; H165 10.18 9.92 18.13; H166 8.47 9.00 18.87", "the surface after the step": "Si11 8.27 7.69 14.94; Ga12 10.87 7.69 14.87; Si24 11.45 5.67 13.79; Si28 11.45 9.70 13.79; B159 9.44 7.68 16.65; H162 9.17 8.71 17.21; H163 10.73 7.70 16.62; H164 9.19 6.63 17.19"}, "run_times": ["relaxations with the learned potential PET-MAD and D3(BJ) (158 atoms): 84 s on 8 vCPUs (Intel Xeon).", "search for the step's paths with the learned potential PET-MAD and D3(BJ) (166 atoms): 6,797 s on 16 vCPUs (AMD EPYC).", "r²SCAN+rVV10 relaxation in our DFT code, with the learned potential PET-MAD choosing the steps, 11 runs (158 to 166 atoms): 307 to 1,605 s each on 16 vCPUs (AMD EPYC, Intel Xeon).", "r²SCAN+rVV10 single point in our DFT code, with a search for lower electronic states, 15 runs (158 to 166 atoms): 190 to 1,138 s each on 16 vCPUs (AMD EPYC, Intel Xeon).", "r²SCAN+rVV10 relaxation of a molecule in our DFT code, with the learned potential PET-MAD choosing the steps, 2 runs (4 to 8 atoms): 18 to 37 s each on 8 vCPUs (AMD EPYC, Intel Xeon).", "r²SCAN+rVV10 single point of a molecule in our DFT code, with a search for lower electronic states, 2 runs (4 to 8 atoms): 19 to 21 s each on 8 vCPUs (AMD EPYC).", "r²SCAN+rVV10 search for saddles and their ends in our DFT code, with the learned potential PET-MAD choosing the steps (166 atoms): 6,795 s on 16 vCPUs (Intel Xeon).", "search for the lowest product with the learned potential PET-MAD and D3(BJ) (166 atoms): 293 s on 16 vCPUs (Intel Xeon).", "rev-vdW-DF2 single point of a molecule in our DFT code, with a search for lower electronic states, 2 runs (4 to 8 atoms): 9 to 18 s each on 8 vCPUs (AMD EPYC).", "RPBE single point of a molecule in our DFT code, with a search for lower electronic states, 2 runs (4 to 8 atoms): 6 to 12 s each on 8 vCPUs (AMD EPYC).", "HSE06-D3(BJ) single point of a molecule in our DFT code, with a search for lower electronic states, 2 runs (4 to 8 atoms): 13 to 19 s each on 8 vCPUs (AMD EPYC).", "rev-vdW-DF2 single point in our DFT code, with a search for lower electronic states (158 atoms): 178 s on 16 vCPUs (AMD EPYC).", "RPBE single point in our DFT code, with a search for lower electronic states (158 atoms): 134 s on 16 vCPUs (AMD EPYC).", "HSE06-D3(BJ) single point in our DFT code, with a search for lower electronic states (158 atoms): 28 s on one H200.", "rev-vdW-DF2 single points on 3 structures in our DFT code, with a search for lower electronic states (166 atoms): 524 s on 16 vCPUs (AMD EPYC).", "RPBE single points on 3 structures in our DFT code, with a search for lower electronic states (166 atoms): 416 s on 16 vCPUs (AMD EPYC).", "HSE06-D3(BJ) single points on 3 structures in our DFT code, with a search for lower electronic states (166 atoms): 60 s on one H200.", "r²SCAN+rVV10 force constants by finite differences in our DFT code, 4 runs (158 to 166 atoms): 894 to 2,945 s each on 16 vCPUs (AMD EPYC).", "r²SCAN+rVV10 force constants by finite differences in our DFT code, 2 runs (4 to 8 atoms): 64 to 83 s each on 8 vCPUs (AMD EPYC).", "single points of a molecule or a capped cluster in HSE06-D3(BJ), ωB97M-V, r²SCAN+rVV10, in a triple-zeta basis, in our DFT code, 6 runs (4 to 29 atoms): 3 to 129 s each on 8 vCPUs (AMD EPYC).", "CCSD(T) of a molecule or a capped cluster in a triple-zeta basis, with MP2 in a quadruple-zeta one, in our DFT code, 4 runs (21 to 29 atoms): 359 to 3,009 s each on 32 vCPUs (AMD EPYC, Intel Xeon).", "CCSD(T) of a molecule or a capped cluster in a triple-zeta basis, with MP2 in a quadruple-zeta one, in our DFT code, 2 runs (4 to 8 atoms): 5 to 6 s each on 8 vCPUs (AMD EPYC)."]}